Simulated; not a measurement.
{"formula": "CuCdGaS3", "space_group": "Cm", "property": "spin–orbit splittings at the band edges", "method": {"name": "r²SCAN with spin–orbit coupling", "program": "dft", "known_error": "In our tests on 11 semiconductors with no atom heavier than tellurium, r²SCAN's split-off energies were typically 5% under the measured ones (in Carrier and Wei, arXiv:cond-mat/0403409), while its gaps are usually too narrow, and its spin splittings have had only one test against measurement (Sakano et al., arXiv:1205.3005)."}, "notes": ["The bands, and so the gap, were made self-consistent with spin–orbit coupling, with no atom moved.", "The remaining notes are on the crystal's structure and ground state.", "r²SCAN puts Cu's and Ag's filled d levels too high, so such a compound's gap is typically 0.6 to 1.1 eV too narrow, and can close."], "caution": "Some of these results are doubtful; see the notes after them.", "structure": {"cell": {"a": 12.858, "b": 3.847, "c": 5.548, "beta": 115.39}, "sites": [["Cu", "2a", 0, 0, 0], ["Cd", "2a", 0.3311, 0, 0.3161], ["Ga", "2a", 0.6576, 0, 0.6316], ["S", "2a", 0.1493, 0, 0.8694], ["S", "2a", 0.5071, 0, 0.2275], ["S", "2a", 0.8304, 0, 0.6117]], "relaxed_in": "r²SCAN", "starting_structure": "a calculated one, made by putting other elements into a structure from the Materials Project or the Crystallography Open Database and relaxing it with the learned potential PET-OMat"}, "values": {"r²SCAN_gap_without_the_coupling_eV": 0.57, "r²SCAN_gap_with_the_coupling_eV": 0.56, "valence_top_at": "Γ", "conduction_bottom_at": "Γ", "valence_spin_splitting_meV": 2, "valence_spin_splitting_coefficient_α_eV_Å": "under 0.05", "conduction_spin_splitting_meV": 0, "conduction_spin_splitting_coefficient_α_eV_Å": 0.08}, "ground_state": {"method": "r²SCAN", "program": "dft", "energy_above_hull_meV_per_atom": 28, "magnetic_order": "none"}, "notes_on_the_results": {"notes": ["r²SCAN's gap with the coupling, 0.56 eV, is well under HSE06's with spin–orbit coupling, 1.41, which can make the spin splittings many times too large.", "Without the coupling, neither edge is a threefold level that lies clear of the other bands, so no split-off energy is given.", "Spins at the valence edge: the band's two branches lie 2.0 meV apart. The edge lies 0.078 Å⁻¹ from Γ, where time reversal makes them meet, and under 1 meV higher than the band there. Near Γ they have no splitting that is linear in k, or one with a coefficient under 0.05 eV Å.", "Spins at the conduction edge: the band's two branches lie within 1 meV of each other. Near Γ they part by 2αk, with a linear coefficient α of 0.08 eV Å across [0 0 1] and next to nothing along it. The spins turn the opposite way to k as k goes round the point, in Dresselhaus's pattern. Their component along any one axis makes up at most 68% of their squared length, with each direction of k weighted by its splitting squared."]}, "run_times": {"this_property": ["r²SCAN+SOC single point with band energies (6 atoms, 135 k-points, with a search for the band edges): 67 s on 16 vCPUs (AMD EPYC)."]}}